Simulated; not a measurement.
{"material": "amorphous SiO₂/largely crystalline HfO₂ with an oxide layer of 75% V and 25% Nb", "family": "dipole layers between amorphous silica and largely crystalline hafnia", "design": {"dopant": "V", "codopant": "Nb", "share": 25}, "added_cations_1e14_per_cm2": {"Nb": 1.81, "V": 5.44}, "method": "Learned potentials made this structure. NEP89 quenched the two films, and PET-MAD relaxed them, and then, with every mass set to 25 u, melted the middle of the stack at 5000 K, held it at 3200 K for 4.5 ps, cooled it to 1400 K in 9 ps and then to 100 K, and relaxed it. r²SCAN at 500 eV (PAW, Γ point, dipole correction) then relaxed it for up to 12 steps, towards 0.12 eV/Å. Atoms tagged 0 stayed where the potentials put them, and those tagged 2 moved as one body. The undoped stacks' and crystalline oxides' values were calculated beforehand in the DFT code, with the same PAW files. A threshold shift is the vacuum step of a blank, which is the same stack with a layer of HfO₂, less this stack's.", "check_against_measurements": "This method missed its check: for six elements, differences between mean shifts were 0.32 V off, where 0.25 was allowed and predicting no change gives 0.44. That supports a large change's direction, and not its size. The other quantities are unchecked. No measured shift was compared for Nb. No measured shift was compared for V.", "limits": "There is no silicon channel, gate metal or fixed charge, and the layer was put at the interface by hand. The potentials have no explicit long-range electrostatics. PET-MAD's energies favour large dipoles more than r²SCAN's do, so it probably exaggerates differences between layers. The slab's free faces can set its gap. The melt's height is fixed by an assumed volume for each oxide, which the added thickness mostly repeats.", "note": "This is one small glass. Its step scatters from glass to glass by 0.6 to 1.2 V, depending on the layer, so only the mean of many is a prediction. A state's shares are as the DFT code divides it among the atoms, and another division would give other shares.", "zero_of_the_shifts": "The blank only adds HfO₂ to HfO₂, which should shift nothing, yet its vacuum step lies 0.26 ± 0.05 V from that of the stack with no layer, for an unknown cause. So the zero of these shifts is unsure by about that much, and those from the blank were mostly more negative than the measured ones.", "threshold_shift_of_all_cells_V": {"mean": -0.271, "standard_error": 0.072, "cells": 125, "mean_from_the_stack_with_no_layer": -0.012}, "r2SCAN": {"vacuum_step_hafnia_less_silica_eV": -1.056, "slab_gap_eV": 2.045, "highest_filled_state_shares": {"Si": 0.0, "O": 0.95, "Hf": 0.04, "V": 0.0, "Nb": 0.0}, "lowest_empty_state_shares": {"Si": 0.0, "O": 0.25, "Hf": 0.02, "V": 0.68, "Nb": 0.04}, "threshold_shift_V": -0.919, "largest_force_left_eV_per_angstrom": 0.062, "dopants": {"Nb": {"effective_coordination_number": 4.72, "oxygen_bond_angstrom": 1.94, "share_of_its_oxygens_on_Si": 0.0, "share_of_its_oxygens_on_Hf": 0.91}, "V": {"effective_coordination_number": 3.72, "oxygen_bond_angstrom": 1.708, "share_of_its_oxygens_on_Si": 0.17, "share_of_its_oxygens_on_Hf": 0.65}}, "Si_O_Si_bridges": 44, "oxygens_on_one_Si": 8, "O_O_bonds": 0}, "structure_from_the_learned_potentials": {"cell_angstrom": [10.5, 10.5, 30.0], "elements": "Si Si O O O Si O Si Si O O Si O O Si O O O O O O Si O O Si Si Si Si O O O Si O O O O Si O Si O O O O O Si O O O Si O O Si O Si O O Si O O O Si O Si O O O O O Si O Si O O O O Hf O Hf O Hf O O Hf O Hf Hf O O Hf O O O Hf O Hf O Hf O O O Hf O Hf O Hf Hf O Hf O O O O O O O O O O O O Hf O O O O Hf Hf O O Hf O O O Hf Hf Hf O Hf O O Hf O O O O O O O O O O O V O O V V O O O Nb V Nb O V O O O O O V O", "tags": "0110110001000111101101101011110110011101111111001001001110100000110001002121111122221222211212122111112211122121112121212212121212222122211122111111111111111111111111111111", "positions_angstrom": [[5.265, 9.789, 6.274], [7.46, 5.827, 9.322], [9.001, 8.246, 12.153], [4.364, 3.748, 6.679], [8.463, 5.213, 10.425], [1.734, 9.233, 13.018], [2.082, 4.79, 7.33], [4.171, 7.804, 8.288], [0.012, 1.104, 7.001], [2.846, 1.84, 12.263], [4.382, 6.175, 8.007], [0.307, 8.926, 6.01], [2.952, 1.602, 7.484], [6.532, 3.409, 15.182], [10.202, 7.906, 11.066], [6.096, 0.77, 15.516], [5.566, 8.358, 12.387], [5.263, 8.869, 7.652], [0.519, 5.869, 13.435], [9.851, 0.397, 11.938], [6.665, 4.502, 8.8], [3.386, 0.563, 11.439], [1.802, 2.932, 9.214], [0.81, 10.486, 6.113], [5.752, 2.086, 14.664], [8.231, 9.89, 6.247], [0.861, 6.941, 14.625], [5.301, 7.466, 11.032], [4.654, 6.235, 11.842], [6.983, 7.827, 14.605], [0.596, 0.721, 8.5], [6.316, 1.356, 11.634], [1.765, 3.572, 13.731], [3.448, 6.298, 5.639], [4.139, 8.991, 5.348], [8.572, 10.205, 14.134], [3.227, 2.859, 13.456], [7.316, 0.097, 11.441], [2.056, 1.378, 8.818], [3.116, 9.777, 12.371], [9.457, 8.463, 9.744], [9.824, 1.572, 20.172], [6.554, 6.94, 10.117], [6.706, 2.675, 10.78], [10.046, 4.965, 10.336], [4.28, 3.952, 12.894], [1.498, 8.148, 5.219], [10.365, 4.466, 8.806], [1.13, 4.627, 12.615], [6.758, 9.815, 5.588], [2.825, 8.132, 7.429], [5.82, 3.446, 9.672], [8.307, 6.558, 8.099], [2.994, 7.885, 5.822], [4.245, 8.033, 9.903], [2.676, 0.487, 9.992], [3.927, 4.841, 11.608], [8.932, 0.849, 6.638], [0.028, 4.024, 11.576], [9.318, 9.075, 5.321], [3.603, 5.219, 6.899], [0.397, 2.699, 6.891], [4.455, 2.186, 7.286], [5.073, 0.924, 6.449], [4.502, 4.164, 10.273], [0.193, 6.43, 10.648], [5.297, 2.321, 8.685], [10.45, 8.149, 7.428], [1.056, 3.74, 8.0], [0.963, 8.687, 11.684], [9.045, 8.014, 8.258], [8.076, 9.159, 7.68], [2.128, 5.577, 24.721], [2.532, 9.631, 20.94], [9.124, 5.577, 24.718], [7.2, 0.257, 20.727], [8.925, 7.758, 17.507], [8.496, 8.829, 15.698], [3.131, 6.889, 20.26], [7.337, 5.224, 20.615], [9.117, 2.768, 24.777], [2.123, 0.326, 24.727], [0.375, 1.618, 24.355], [0.379, 0.365, 22.772], [10.168, 0.98, 14.818], [9.13, 9.456, 23.258], [9.129, 0.328, 24.729], [0.374, 3.091, 22.969], [3.876, 6.867, 24.354], [9.411, 10.499, 16.51], [9.125, 9.832, 21.185], [5.626, 8.017, 24.781], [4.211, 8.495, 20.052], [5.621, 0.326, 24.714], [5.091, 10.333, 16.93], [7.384, 0.36, 22.771], [2.127, 4.204, 23.25], [8.506, 6.722, 19.712], [7.241, 9.222, 19.422], [1.036, 0.577, 18.546], [0.704, 4.566, 16.838], [7.047, 4.006, 19.04], [9.121, 4.202, 23.252], [7.362, 5.613, 22.772], [0.418, 3.219, 20.599], [3.781, 5.102, 20.262], [3.242, 0.588, 16.622], [5.619, 4.206, 23.254], [2.128, 2.769, 24.778], [0.457, 5.957, 18.422], [2.126, 8.019, 24.78], [7.803, 1.188, 18.954], [2.137, 4.28, 21.019], [5.516, 4.491, 21.131], [7.38, 8.337, 22.969], [0.345, 3.302, 18.576], [5.621, 5.575, 24.732], [0.3, 8.526, 19.482], [3.864, 0.358, 22.766], [6.465, 6.155, 17.182], [5.627, 9.448, 23.25], [5.618, 2.767, 24.778], [1.99, 7.962, 14.001], [3.877, 8.333, 22.961], [1.753, 1.641, 21.001], [3.871, 1.617, 24.348], [9.75, 1.485, 18.02], [3.873, 3.081, 22.953], [5.549, 9.488, 21.197], [7.375, 6.866, 24.356], [0.379, 8.337, 22.959], [0.38, 5.614, 22.767], [7.368, 3.087, 22.959], [0.532, 10.458, 20.586], [0.379, 6.87, 24.35], [2.128, 9.455, 23.252], [3.88, 5.61, 22.77], [3.77, 1.014, 20.615], [4.739, 7.989, 17.918], [4.76, 9.146, 15.025], [7.372, 1.62, 24.35], [9.131, 8.017, 24.781], [8.252, 2.608, 17.02], [9.12, 4.23, 21.096], [9.163, 2.538, 14.138], [4.934, 0.737, 11.115], [10.04, 7.801, 15.02], [4.603, 6.577, 15.296], [4.055, 5.333, 18.128], [4.099, 2.226, 14.651], [5.678, 1.579, 20.759], [5.98, 6.849, 19.897], [6.993, 2.52, 18.158], [9.46, 4.641, 15.934], [6.819, 9.04, 16.945], [9.98, 7.247, 18.836], [4.823, 6.407, 17.043], [2.441, 3.539, 16.776], [4.246, 10.248, 19.002], [2.341, 5.057, 11.612], [7.042, 7.737, 18.469], [5.379, 7.892, 14.176], [2.336, 1.869, 17.581], [0.466, 2.045, 16.363], [8.279, 3.895, 14.811], [3.296, 2.373, 19.105], [5.548, 1.807, 17.699], [1.466, 6.129, 15.875], [1.049, 10.406, 13.914], [8.115, 4.944, 13.649], [8.647, 9.967, 12.368], [6.258, 1.78, 13.163]]}, "structure_after_r2SCAN": {"cell_angstrom": [10.5, 10.5, 30.0], "elements": "Si Si O O O Si O Si Si O O Si O O Si O O O O O O Si O O Si Si Si Si O O O Si O O O O Si O Si O O O O O Si O O O Si O O Si O Si O O Si O O O Si O Si O O O O O Si O Si O O O O Hf O Hf O Hf O O Hf O Hf Hf O O Hf O O O Hf O Hf O Hf O O O Hf O Hf O Hf Hf O Hf O O O O O O O O O O O O Hf O O O O Hf Hf O O Hf O O O Hf Hf Hf O Hf O O Hf O O O O O O O O O O O V O O V V O O O Nb V Nb O V O O O O O V O", "tags": "0110110001000111101101101011110110011101111111001001001110100000110001002121111122221222211212122111112211122121112121212212121212222122211122111111111111111111111111111111", "positions_angstrom": [[5.265, 9.789, 6.274], [7.48, 5.808, 9.317], [9.13, 8.144, 12.15], [4.364, 3.748, 6.679], [8.477, 5.198, 10.431], [1.915, 9.052, 12.93], [2.082, 4.79, 7.33], [4.171, 7.804, 8.288], [0.012, 1.104, 7.001], [3.109, 1.768, 12.188], [4.382, 6.175, 8.007], [0.307, 8.926, 6.01], [2.952, 1.602, 7.484], [6.695, 3.124, 15.155], [10.3, 7.832, 11.029], [6.193, 0.483, 15.333], [5.738, 8.295, 12.341], [5.263, 8.869, 7.652], [0.617, 5.668, 13.367], [9.992, 0.29, 12.053], [6.665, 4.502, 8.8], [3.528, 0.46, 11.35], [1.805, 2.93, 9.213], [0.81, 10.486, 6.113], [5.868, 1.855, 14.575], [8.231, 9.89, 6.247], [1.066, 6.723, 14.524], [5.32, 7.438, 11.02], [4.619, 6.257, 11.896], [7.151, 7.56, 14.485], [0.596, 0.721, 8.5], [6.427, 1.217, 11.508], [1.82, 3.341, 13.661], [3.448, 6.298, 5.639], [4.139, 8.991, 5.348], [8.632, 10.02, 14.102], [3.356, 2.743, 13.448], [7.488, 0.009, 11.332], [2.056, 1.378, 8.818], [3.267, 9.663, 12.273], [9.499, 8.411, 9.748], [10.135, 1.187, 20.042], [6.545, 6.886, 10.102], [6.834, 2.553, 10.683], [10.055, 4.91, 10.341], [4.329, 3.967, 13.018], [1.498, 8.148, 5.219], [10.365, 4.466, 8.806], [1.193, 4.418, 12.551], [6.758, 9.815, 5.588], [2.825, 8.132, 7.429], [5.901, 3.398, 9.676], [8.307, 6.558, 8.099], [2.994, 7.885, 5.822], [4.252, 8.013, 9.906], [2.712, 0.468, 9.959], [4.0, 4.795, 11.685], [8.932, 0.849, 6.638], [0.05, 3.899, 11.516], [9.318, 9.075, 5.321], [3.603, 5.219, 6.899], [0.397, 2.699, 6.891], [4.455, 2.186, 7.286], [5.073, 0.924, 6.449], [4.658, 4.116, 10.4], [0.256, 6.345, 10.641], [5.297, 2.321, 8.685], [10.45, 8.149, 7.428], [1.056, 3.74, 8.0], [1.093, 8.595, 11.594], [9.045, 8.014, 8.258], [8.076, 9.159, 7.68], [2.451, 5.152, 24.566], [2.83, 9.21, 20.796], [9.446, 5.152, 24.562], [7.512, -0.134, 20.577], [9.179, 7.428, 17.356], [8.698, 8.56, 15.6], [3.464, 6.442, 20.091], [7.663, 4.83, 20.474], [9.44, 2.342, 24.622], [2.445, -0.099, 24.572], [0.698, 1.193, 24.2], [0.701, -0.06, 22.616], [10.318, 0.753, 14.691], [9.453, 9.031, 23.102], [9.451, -0.097, 24.573], [0.697, 2.666, 22.813], [4.198, 6.442, 24.198], [9.664, 10.199, 16.389], [9.442, 9.428, 21.022], [5.948, 7.592, 24.625], [4.48, 8.09, 19.931], [5.944, -0.099, 24.558], [5.317, 10.007, 16.804], [7.706, -0.066, 22.615], [2.449, 3.779, 23.094], [8.815, 6.348, 19.567], [7.535, 8.84, 19.276], [1.309, 0.23, 18.375], [0.925, 4.236, 16.671], [7.354, 3.664, 18.867], [9.444, 3.777, 23.096], [7.684, 5.188, 22.616], [0.734, 2.827, 20.463], [4.107, 4.654, 20.101], [3.483, 0.302, 16.518], [5.941, 3.781, 23.098], [2.451, 2.344, 24.622], [0.714, 5.587, 18.263], [2.448, 7.594, 24.624], [8.112, 0.843, 18.827], [2.46, 3.863, 20.879], [5.849, 4.084, 20.979], [7.703, 7.912, 22.813], [0.658, 2.943, 18.438], [5.944, 5.15, 24.576], [0.597, 8.15, 19.298], [4.186, -0.068, 22.61], [6.787, 5.824, 17.006], [5.949, 9.023, 23.095], [5.941, 2.342, 24.622], [2.189, 7.725, 13.841], [4.2, 7.908, 22.805], [2.07, 1.224, 20.844], [4.193, 1.192, 24.192], [10.032, 1.14, 17.887], [4.196, 2.656, 22.797], [5.851, 9.091, 21.043], [7.698, 6.441, 24.2], [0.701, 7.912, 22.803], [0.703, 5.189, 22.611], [7.691, 2.662, 22.803], [0.837, 10.06, 20.428], [0.701, 6.445, 24.194], [2.45, 9.03, 23.096], [4.203, 5.185, 22.614], [4.082, 0.614, 20.479], [5.038, 7.547, 17.824], [4.913, 8.79, 14.999], [7.694, 1.195, 24.194], [9.454, 7.592, 24.625], [8.501, 2.235, 16.861], [9.433, 3.823, 20.946], [9.294, 2.322, 14.031], [5.073, 0.561, 10.945], [10.273, 7.615, 14.909], [4.843, 6.226, 15.173], [4.405, 4.896, 17.978], [4.227, 2.06, 14.608], [5.987, 1.175, 20.594], [6.317, 6.463, 19.784], [7.273, 2.155, 18.027], [9.63, 4.362, 15.861], [7.043, 8.736, 16.834], [10.245, 6.89, 18.661], [5.121, 6.007, 16.901], [2.683, 3.236, 16.632], [4.512, 9.848, 18.862], [2.407, 4.862, 11.563], [7.308, 7.349, 18.337], [5.549, 7.602, 14.073], [2.595, 1.585, 17.477], [0.676, 1.79, 16.206], [8.422, 3.653, 14.752], [3.609, 2.043, 18.984], [5.825, 1.442, 17.592], [1.657, 5.856, 15.744], [1.249, 10.18, 13.881], [8.221, 4.723, 13.611], [8.74, 9.854, 12.35], [6.304, 1.647, 13.033]]}, "run_times": ["melt and quench of 2 cells with the learned potential PET-MAD, 64 runs (172 atoms): 3,737 to 7,446 s each on 4 vCPUs (AMD EPYC, Intel Xeon).", "r²SCAN relaxation, 128 runs (172 atoms): 113 to 1,363 s each on 16 vCPUs (AMD EPYC, Intel Xeon).", "HSE06 single point, 4 runs (172 atoms): 660 to 1,230 s each on 16 vCPUs (AMD EPYC, Intel Xeon)."]}